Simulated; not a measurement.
{"material": "amorphous Sn₆₈In₂₁Zn₁₁ oxide", "family": "amorphous oxide semiconductors", "design": {"base": "Sn", "second": "Zn", "second_percent": 11, "third": "In", "third_percent": 21, "fourth": null, "fourth_percent": 0}, "nominal_atomic_percent": {"In": 7.54, "O": 64.09, "Sn": 24.42, "Zn": 3.95}, "method": "One cell of this glass, which learned potentials quenched from the melt and DFT then relaxed. One cell's values scatter about the glass's. Springs kept the hot anions from pairing. So fast a quench leaves more disorder than a real glass has, and the composition may really crystallise or unmix. VASP then calculated the cells in r²SCAN+rVV10 at one k-point, without spin. A cell counts as relaxed if no force is over 0.15 eV/Å. A learned potential proposes how the ions follow a strain or a field, and directions in which it slides are pinned. That can leave one cell's modulus a fifth too high. The moduli are Voigt's averages, an upper bound. Neighbours are counted within 1.32 times the cation's usual distance to its three nearest anions, and their means are over the cations. The mean bond length averages each kind of bond's median. The formation energy is from the elements' crystals and molecules, whose runs had their own cutoff and k-meshes, with no correction. The electrons' responses are plain r²SCAN's. ε∞ is from our DFT code, by perturbation theory on a 3×3×3 mesh, with the cells as VASP had relaxed them. The ions' part of κ is VASP's, with Born charges from a finite field at one k-point. The spectrum is VASP's, of independent electrons on a 3×3×3 mesh, with the empty bands raised by HSE06's shift. Tauc's line is fitted where α is 30,000 to 200,000 per cm, and no gap is given where it ends well below the cells' lowest transitions. The index is at 633 nm, from our DFT code's ε∞, with that spectrum's dispersion.", "check_against_measurements": {"summary": "Against measurements on dense films and bulk glasses of oxides and oxynitrides, this method's mean error, and its root-mean-square error in a change, were: density 1% low and 5% (45 cases); Young's modulus 18% low and 21% (29 cases); index 1% high and 3% (34 cases); dielectric constant κ 3% low and 37% (76 cases); Tauc gap 13% low and 23% (31 cases, and 1 with no value). Over amorphous materials of all sorts, they were 1% high and 2% for 50 bond lengths, and 1% high and 13% for 53 coordination numbers. No formation energy or thermal conductivity was compared. Those cases had ε∞ from VASP's finite field at one k-point, so the index and κ with our DFT code's ε∞ haven't been compared with measurements.", "properties": {"density": {"bar": "met", "least_change_taken_as_resolved": "12%"}, "Young's modulus": {"bar": "missed, with an error in a change of 21% (23% among films), against a bar of 11% and 64% for predicting no change", "least_change_taken_as_resolved": "26%"}, "refractive index": {"bar": "missed, with an error in a change of 4.1% among films, against a bar of 3.5% and 19% for predicting no change", "least_change_taken_as_resolved": "7%"}, "dielectric constant κ": {"bar": "missed, with an error in a change of 37% (45% among films), against a bar of 15% and 90% for predicting no change", "least_change_taken_as_resolved": "57%"}, "mean bond length": {"bar": "missed, with an error in a change of 2.7% among films, against a bar of 2% and 22% for predicting no change", "least_change_taken_as_resolved": "4%"}, "mean coordination number": {"bar": "missed, with an error in a change of 13% (15% among films), against a bar of 10% and 69% for predicting no change", "least_change_taken_as_resolved": "17%"}}}, "atoms_in_the_cell": {"In": 8, "O": 66, "Sn": 25, "Zn": 4}, "density_g_per_cm3": 6.704, "youngs_modulus_gpa": 134.1, "mean_coordination": 5.595, "mean_bond_length_angstrom": 2.078, "formation_energy_ev_per_atom": -1.758, "static_dielectric_constant": 14.895, "refractive_index": 2.173, "bulk_modulus_gpa": 130.518, "shear_modulus_gpa": 50.46, "electronic_dielectric_constant": 4.448, "hse06_gap_between_levels_at_gamma_ev": 2.223, "failures": [], "structure_from_the_learned_potential": {"cubic_cell_side_angstrom": 10.896, "positions_angstrom": {"In": [[0.958, 3.237, 2.388], [5.289, 7.362, 2.833], [7.832, 5.39, 7.709], [2.723, 1.83, 7.025], [5.542, 0.509, 7.697], [7.23, 4.691, 2.823], [2.45, 9.735, 8.908], [7.895, 9.198, 9.186]], "O": [[10.152, 10.227, 5.447], [0.876, 6.433, 8.846], [1.251, 5.883, 6.004], [1.872, 1.211, 5.158], [8.84, 2.104, 4.362], [6.98, 9.89, 0.136], [6.675, 7.128, 9.303], [8.744, 8.413, 3.378], [7.23, 2.116, 1.296], [9.819, 4.913, 6.884], [9.103, 8.447, 10.807], [4.442, 5.497, 10.174], [4.376, 3.035, 0.64], [2.092, 10.119, 1.721], [7.036, 7.331, 1.544], [0.196, 3.809, 4.287], [8.923, 5.612, 9.441], [0.006, 8.627, 2.03], [6.214, 8.69, 4.217], [1.018, 0.432, 7.992], [1.617, 9.418, 4.344], [0.104, 1.166, 3.222], [6.25, 9.458, 7.949], [7.765, 4.741, 0.809], [10.485, 5.922, 0.522], [9.891, 3.163, 1.649], [8.669, 5.641, 3.969], [3.839, 8.14, 8.971], [0.084, 3.566, 9.256], [9.53, 8.201, 8.165], [5.437, 5.443, 7.369], [0.84, 8.913, 10.088], [9.719, 7.496, 5.517], [6.153, 5.986, 4.308], [4.73, 2.752, 6.932], [9.702, 1.796, 6.845], [3.298, 10.862, 10.488], [0.747, 1.077, 10.671], [5.575, 0.9, 9.904], [1.8, 3.724, 0.416], [7.656, 10.765, 2.912], [7.309, 3.933, 6.194], [9.444, 10.733, 8.729], [9.435, 10.8, 1.154], [0.606, 6.705, 3.706], [5.03, 0.474, 2.215], [7.217, 7.169, 6.709], [2.555, 1.852, 2.186], [7.221, 1.645, 8.042], [1.524, 8.879, 7.135], [5.246, 5.474, 1.74], [3.257, 2.408, 9.048], [2.414, 6.692, 0.662], [6.409, 3.982, 9.432], [2.304, 4.858, 2.714], [4.166, 7.76, 6.112], [3.938, 10.498, 4.415], [6.41, 0.677, 5.619], [3.319, 7.448, 3.482], [8.965, 2.41, 10.043], [2.809, 5.003, 8.212], [3.564, 4.458, 5.131], [1.073, 3.005, 6.781], [6.043, 3.243, 3.78], [3.612, 10.734, 7.245], [4.609, 8.677, 1.29]], "Sn": [[10.631, 8.687, 4.103], [0.357, 10.143, 0.68], [5.443, 4.331, 5.506], [5.077, 10.386, 0.437], [3.403, 4.881, 0.998], [7.836, 2.008, 6.143], [2.688, 1.913, 0.035], [10.28, 7.211, 9.799], [8.919, 1.448, 2.382], [4.487, 4.044, 8.612], [8.172, 9.088, 1.584], [3.014, 9.295, 5.806], [2.493, 5.917, 4.432], [7.021, 2.205, 10.134], [10.487, 1.608, 8.884], [10.876, 1.998, 5.198], [10.572, 9.728, 7.32], [5.379, 7.591, 7.714], [5.922, 10.643, 3.915], [2.2, 0.301, 3.393], [10.347, 5.558, 5.055], [6.387, 5.99, 0.013], [9.63, 4.223, 10.793], [7.73, 7.349, 4.807], [0.868, 4.756, 7.738]], "Zn": [[5.375, 2.402, 2.156], [0.727, 6.687, 1.781], [2.768, 8.314, 1.717], [2.732, 6.624, 9.471]]}}, "structure_relaxed_by_dft": {"cubic_cell_side_angstrom": 10.883, "positions_angstrom": {"In": [[0.96, 3.243, 2.387], [5.283, 7.351, 2.841], [7.829, 5.377, 7.699], [2.723, 1.829, 7.007], [5.531, 0.511, 7.684], [7.232, 4.649, 2.826], [2.451, 9.728, 8.882], [7.883, 9.199, 9.173]], "O": [[10.128, 10.23, 5.438], [0.875, 6.431, 8.831], [1.259, 5.87, 6.002], [1.874, 1.222, 5.144], [8.82, 2.11, 4.355], [6.969, 9.882, 0.136], [6.671, 7.139, 9.304], [8.731, 8.403, 3.375], [7.215, 2.129, 1.312], [9.805, 4.902, 6.876], [9.098, 8.442, 10.793], [4.449, 5.501, 10.164], [4.372, 3.035, 0.625], [2.085, 10.114, 1.717], [7.031, 7.333, 1.546], [0.191, 3.802, 4.282], [8.911, 5.603, 9.43], [10.878, 8.623, 2.021], [6.209, 8.682, 4.228], [1.018, 0.429, 7.974], [1.605, 9.415, 4.34], [0.101, 1.152, 3.213], [6.239, 9.451, 7.927], [7.758, 4.741, 0.809], [10.481, 5.908, 0.517], [9.877, 3.16, 1.65], [8.66, 5.624, 3.967], [3.844, 8.138, 8.961], [0.08, 3.561, 9.246], [9.507, 8.182, 8.146], [5.426, 5.438, 7.358], [0.838, 8.902, 10.061], [9.712, 7.497, 5.517], [6.149, 5.969, 4.308], [4.733, 2.741, 6.916], [9.691, 1.784, 6.842], [3.287, 10.844, 10.468], [0.743, 1.079, 10.654], [5.557, 0.899, 9.893], [1.795, 3.725, 0.412], [7.648, 10.754, 2.911], [7.305, 3.924, 6.189], [9.438, 10.715, 8.733], [9.425, 10.795, 1.149], [0.604, 6.707, 3.704], [5.02, 0.463, 2.208], [7.211, 7.159, 6.701], [2.562, 1.854, 2.182], [7.227, 1.626, 8.04], [1.519, 8.855, 7.114], [5.237, 5.465, 1.752], [3.251, 2.4, 9.029], [2.408, 6.689, 0.664], [6.414, 3.975, 9.41], [2.319, 4.852, 2.718], [4.153, 7.727, 6.105], [3.933, 10.482, 4.402], [6.409, 0.667, 5.613], [3.314, 7.462, 3.493], [8.953, 2.393, 10.043], [2.807, 4.993, 8.211], [3.558, 4.447, 5.126], [1.068, 3.001, 6.775], [6.022, 3.223, 3.787], [3.606, 10.713, 7.221], [4.61, 8.652, 1.283]], "Sn": [[10.615, 8.681, 4.093], [0.356, 10.131, 0.667], [5.437, 4.321, 5.502], [5.063, 10.368, 0.433], [3.399, 4.884, 0.991], [7.827, 2.002, 6.141], [2.682, 1.91, 0.028], [10.263, 7.2, 9.782], [8.904, 1.451, 2.379], [4.486, 4.038, 8.607], [8.171, 9.083, 1.577], [3.012, 9.27, 5.786], [2.5, 5.918, 4.433], [7.006, 2.202, 10.13], [10.474, 1.606, 8.872], [10.861, 1.992, 5.191], [10.557, 9.708, 7.31], [5.377, 7.577, 7.704], [5.917, 10.63, 3.91], [2.201, 0.304, 3.388], [10.34, 5.555, 5.054], [6.385, 5.998, 0.026], [9.618, 4.214, 10.78], [7.722, 7.337, 4.799], [0.868, 4.751, 7.732]], "Zn": [[5.338, 2.399, 2.16], [0.717, 6.677, 1.783], [2.763, 8.311, 1.712], [2.728, 6.63, 9.46]]}}, "run_times": ["r²SCAN response to a field in our DFT code, 4 runs (103 atoms): 30 to 36 s each on one H100."]}